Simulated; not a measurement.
{"formula": "BaMnF4", "space_group": "I4/mcm", "property": "magnetic ordering temperature, exchange couplings and magnons", "method": {"name": "r²SCAN+U (U = 1.7 eV on Mn) fit to collinear orders' energies, with a classical Monte Carlo", "program": "The DFT code and UppASD 6.0.2", "known_error": "On oxides and fluorides with a U it was mostly too low, and came within a quarter of the measured ordering temperature for 7 of 9 in our first test but only 1 of 11 in a second, where it gave 0.1 to 2 times the measured one, and it was far too high for a ferromagnetic iodide."}, "notes": ["These values belong to the calculated collinear order, which may well not be the real one, and another order would have others.", "The couplings are from the energies of collinear orders, with the relaxed crystal held. 14 runs were made, in cells of up to 24 atoms. The k-meshes have 30 to 75 points.", "The model leaves out anisotropy, which can hold a collinear order against a small gain.", "The Curie–Weiss temperature is much rougher than an ordering temperature, and can have the wrong sign where couplings compete.", "A coupling's neighbours are the number of such pairs that an atom of its first site has, on average.", "With the same couplings, quantum spins S would have mean-field and Curie–Weiss temperatures (S + 1)/S times as large as these classical ones.", "With a U the couplings and magnons may still be too strong. Classical spins order too low, which can hide that in the temperature.", "The remaining notes are on the crystal's structure and ground state.", "In our tests on five chlorides and bromides, the gap in r²SCAN with a U was up to 1.5 eV too narrow. We have tested no fluoride, whose gap may be several eV too narrow.", "r²SCAN+U can choose the wrong magnetic order, or give one to a crystal that really has none."], "caution": "Some of these results are doubtful; see the notes after them.", "values": {"neel_temperature_K": null, "mean_field_temperature_K": null, "curie_weiss_temperature_K": -4.1, "model_keeps_the_order": false, "magnon_bandwidth_meV": null, "mean_spins_with_what_they_induce_μB": {"Mn": 5.0}, "chief_couplings": [{"pair": "Mn–Mn", "distance_Å": 4.18, "neighbours": 4, "spins": "opposed", "J_meV": -0.23}, {"pair": "Mn–Mn", "distance_Å": 5.79, "neighbours": 2, "spins": "opposed", "J_meV": 0.0}, {"pair": "Mn–Mn", "distance_Å": 5.91, "neighbours": 4, "spins": "parallel", "J_meV": -0.01}, {"pair": "Mn–Mn", "distance_Å": 7.14, "neighbours": 4, "spins": "parallel", "J_meV": -0.02}, {"pair": "Mn–Mn", "distance_Å": 7.14, "neighbours": 4, "spins": "parallel", "J_meV": 0.0}, {"pair": "Mn–Mn", "distance_Å": 8.28, "neighbours": 8, "spins": "opposed", "J_meV": 0.0}, {"pair": "Mn–Mn", "distance_Å": 8.36, "neighbours": 2, "spins": "parallel", "J_meV": 0.0}]}, "measured": ["Measured on BaMnF4 (Cmc21): Curie-Weiss temperature -40 K."], "structure": {"cell": {"a": 5.91, "c": 11.589}, "sites": [["Ba", "4a", 0, 0, 0.25], ["Mn", "4d", 0, 0.5, 0], ["F", "16l", 0.182, 0.682, 0.1184]], "relaxed_in": "r²SCAN+U (U = 1.7 eV on Mn)", "starting_structure": "a calculated one from the Open Quantum Materials Database"}, "ground_state": {"method": "r²SCAN+U", "program": "dft", "energy_above_hull_meV_per_atom": 81, "magnetic_order": "antiferromagnetic"}, "notes_on_the_results": {"notes": ["They are fitted to E = −Σ J e·e over pairs of unit vectors, so a positive J favours parallel spins. There are 7 couplings, out to 8.4 Å, which take in those of longer bonds. The fit has no separate term for one bond within that reach, at 8.36 Å, so its coupling is either missing or taken in by others. The fit misses the energies by 0.00 meV per spin, where those energies span 1.0 meV per spin. One of the orders lies 0.10 meV per spin below the calculated order.", "All of one atom's couplings add up to: Mn +0.80 meV. In such a sum each counts as positive where it favours this order. In the model, parallel spins lie 0.93 meV per spin above this order, with the structure held.", "Cooled in UppASD, the model ends in another collinear order, 0.10 meV per spin below this order. That gain is 20.3% of the cooled state's energy. In that state the Mn–Mn pairs at 5.79 Å that are opposed in this order have a mean cosine of +1.00, and the Mn–Mn pairs at 7.14 Å that are parallel in this order have a mean cosine of −1.00.", "In a classical Monte Carlo (UppASD) the cooled state orders at 2.6 K, against 3.9 K in mean field. Since that state isn't the collinear order that was calculated, neither of its temperatures is given as a value.", "The remaining notes are on the crystal's structure and ground state.", "The crystal lies 81 meV per atom above another structure of this formula, a measured one (COD 2104461) in space group Cmc2_1."]}, "run_times": {"this_property": ["r²SCAN+U single point, 11 runs (spin-polarised): from 8 s (12 atoms, 75 k-points) to 62 s (24 atoms, 36 k-points) on 4 vCPUs, summing to 5.4 min.", "r²SCAN+U single point, 3 runs (24 atoms, 30 k-points, spin-polarised): 6 to 21 s each on 16 vCPUs, summing to 47 s.", "UppASD, classical Heisenberg Monte Carlo temperature scan with the model's ground state (2 spins and 28 couplings per cell, supercells of some thousands of spins): 33 s on 16 vCPUs (AMD EPYC).", "Together these used 43 vCPU-minutes."]}}